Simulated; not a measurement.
{"formula": "Mg3Au4Al2", "space_group": "C2/m", "property": "Mössbauer parameters", "of": {"nucleus": "197Au"}, "method": {"name": "r²SCAN", "program": "dft", "known_error": "Those of linear gold(I) were 11 to 38% too small, and those of square-planar gold(III) up to 1.9 mm/s off, most of all where the measured one is near zero."}, "notes": ["Spin–orbit coupling is left out, which can move the gradients at and beside Au. In our tests it moved some heavy elements' by next to nothing, and Bi's in Bi₂Se₃ by over half.", "The line was fitted to shifts from −1.47 to +2.45 mm/s, so one outside that range may be further off."], "caution": "Some of these results are doubtful; see the notes after them.", "structure": {"cell": {"a": 7.849, "b": 4.549, "c": 9.46, "beta": 106.64}, "sites": [["Mg", "2a", 0, 0, 0], ["Mg", "4i", 0.4045, 0, 0.2125], ["Au", "4i", 0.1093, 0, 0.3248], ["Au", "4i", 0.2986, 0, 0.8952], ["Al", "4i", 0.199, 0, 0.6012]], "relaxed_in": "r²SCAN", "starting_structure": "a calculated one from the Alexandria database"}, "values": {"sites": {"Au1": {"isomer_shift_mm_per_s": null, "quadrupole_splitting_mm_per_s": 0.41, "Vzz_1e21_V_per_m2": 3.85, "asymmetry": 0.06, "Vzz_axis": "towards a neighbouring Al"}, "Au2": {"isomer_shift_mm_per_s": null, "quadrupole_splitting_mm_per_s": -0.29, "Vzz_1e21_V_per_m2": -2.68, "asymmetry": 0.22, "Vzz_axis": "along its bonds to Al and Mg"}}}, "ground_state": {"method": "r²SCAN", "program": "dft", "energy_above_hull_meV_per_atom": 47, "magnetic_order": "none"}, "notes_on_the_results": {"notes": ["The parameters are for atoms at rest. Velocities are for the γ ray of 77.3 keV. The splitting has the sign of eQVzz, for the ground level's tabulated quadrupole moment Q of +547 mb (Stone, IAEA, INDC(NDS)-0833, 2021). A site's number counts its element's sites in the structure's order.", "At Au1 the isomer shift comes out as +5.10 mm/s.", "At Au1, a coarser mesh of k-points changes the quadrupole splitting by 0.05 mm/s.", "At Au2 the isomer shift comes out as +3.98 mm/s.", "At Au2, a coarser mesh of k-points changes the quadrupole splitting by 0.04 mm/s.", "By Löwdin's projections in the DFT code, Au1's d orbitals hold 9.68 electrons, and dxy + dx²−y² − (dxz + dyz)/2 − dz² is +0.01, with z along the axis of Vzz; Au2's d orbitals hold 9.79 electrons, and dxy + dx²−y² − (dxz + dyz)/2 − dz² is +0.04, with z along the axis of Vzz. These counts move charge from anions to cations, so they compare only between sites with like neighbours, and to about 0.03 electron. A positive imbalance makes Vzz more positive, but uneven p orbitals, which aren't counted, often outweigh it.", "The isomer shift is against a source in Pt, from the density at the nucleus by a straight line that is fitted to the measured shifts of 12 sites. It misses those by nearly a fifth of their range, so the shift isn't given as a value."]}, "run_times": {"this_property": ["r²SCAN single point with electric field gradients (9 atoms, 2,592 k-points): 76 s on 16 vCPUs (Intel Xeon).", "r²SCAN single point with electric field gradients on a coarser k-mesh as a check (9 atoms, 1,152 k-points): 1.7 min on 4 vCPUs (Intel Xeon).", "r²SCAN single point (9 atoms, 605 k-points): 18 s on 16 vCPUs (AMD EPYC).", "Together these used 32 vCPU-minutes."]}}